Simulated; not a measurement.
{"formula": "La3YIr8", "space_group": "R3m", "property": "Bader charges", "method": {"name": "r²SCAN, with Bader's analysis of the density", "program": "our DFT code", "known_error": "In our tests on over 100 crystals, our DFT code's and VASP's mean charges of an element differed by 0.01 e in the median, and by about 0.3 e at most, in perchlorates, where our DFT code's match a calculation with all the electrons."}, "notes": ["A Bader charge is not an oxidation state: in a salt it's usually smaller, and in an alloy it also counts how the atoms share the space.", "Our own script averages the atoms' charges, and gives any maximum of the density on a bond between two like atoms of a non-metal or metalloid to those atoms.", "Electrons between the atoms, as in an electride, count as an atom's unless the density has a maximum there.", "The values leave out spin–orbit coupling."], "caution": "The crystal's structure or ground state is in some doubt; see the notes after the results.", "structure": {"cell": {"a": 5.419, "c": 26.556}, "sites": [["La", "3a", 0, 0, 0], ["La", "3a", 0, 0, 0.125], ["La", "3a", 0, 0, 0.4999], ["Y", "3a", 0, 0, 0.625], ["Ir", "3a", 0, 0, 0.3122], ["Ir", "3a", 0, 0, 0.8124], ["Ir", "9b", 0.1663, 0.8337, 0.8971], ["Ir", "9b", 0.1673, 0.8327, 0.3945]], "relaxed_in": "r²SCAN", "starting_structure": "a calculated one from the Alexandria database"}, "values": {"mean_charges_e": {"La": 1.47, "Y": 1.76, "Ir": -0.77}, "mean_basin_volumes_Å3": {"La": 18.6, "Y": 14.1, "Ir": 19.4}}, "ground_state": {"method": "r²SCAN", "program": "our DFT code", "energy_above_hull_meV_per_atom": 15, "magnetic_order": "none"}, "notes_on_the_results": {"notes": ["The remaining notes are on the crystal's structure and ground state.", "Spin–orbit coupling takes the ground state's density of states at the Fermi level from 0.35 to 0.59 per eV per atom. So large a change may come from a sharp peak, and is then unreliable."]}, "run_times": {"this_property": ["Our DFT code, r²SCAN single point with Bader charges (12 atoms, 500 k-points): 50 s on 4 vCPUs (AMD EPYC)."]}}